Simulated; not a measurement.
{"formula": "InPSeS3", "space_group": "P1", "property": "infrared spectrum", "method": {"name": "r²SCAN+rVV10, from the harmonic vibrations at Γ and the Born charges, with the response to a field in r²SCAN", "program": "dft", "known_error": "In our tests of r²SCAN on 200 measured infrared and Raman lines of 41 crystals, half of the frequencies were within 1.6% and nine in ten within 7%, soft ones worst, but no intensity was compared with a measurement."}, "notes": ["By symmetry, the optical modes are 15A, seen in both Raman and infrared spectra.", "Only a few kinds of bond are examined in naming a mode's motion, so it may also stretch others.", "The lines are at their harmonic, transverse frequencies. Stability away from Γ wasn't calculated. Intensities are areas, averaged over directions and for a mole of the formula as it's written. A relative one has the largest as 100. Only the main shares of the kinetic energy are given.", "The remaining notes are on the crystal's structure and ground state.", "The gap in r²SCAN+rVV10 is typically 20 to 30% too narrow, by our tests."], "caution": "Some of these results are doubtful; see the notes after them.", "structure": {"cell": {"a": 5.692, "b": 5.763, "c": 6.046, "alpha": 117.24, "beta": 117.59, "gamma": 90.48}, "sites": [["In", "1a", 0, 0, 0], ["P", "1a", 0.2583, 0.7604, 0.5043], ["Se", "1a", 0.8713, 0.4353, 0.2512], ["S", "1a", 0.1811, 0.1072, 0.7406], ["S", "1a", 0.3733, 0.835, 0.2628], ["S", "1a", 0.5641, 0.6363, 0.7363]], "relaxed_in": "r²SCAN+rVV10", "starting_structure": "a calculated one from the Open Quantum Materials Database"}, "values": {"infrared_active_lines": 15, "strongest_line_cm-1": 528, "its_intensity_km_per_mol": 436, "total_intensity_km_per_mol": 1946, "highest_polar_longitudinal_frequency_cm-1": 569, "lines": [{"frequency_cm-1": 67, "symmetry": "A", "relative_intensity": 3, "raman_active": true, "kinetic_energy": "Se 55%, S 23%, In 21%", "motion": "turns PSeS₃ groups"}, {"frequency_cm-1": 87, "symmetry": "A", "relative_intensity": 6, "raman_active": true, "kinetic_energy": "S 77%, In 15%", "motion": "turns PSeS₃ groups"}, {"frequency_cm-1": 105, "symmetry": "A", "relative_intensity": 23, "raman_active": true, "kinetic_energy": "In 49%, S 33%, Se 15%"}, {"frequency_cm-1": 139, "symmetry": "A", "relative_intensity": 8, "raman_active": true, "kinetic_energy": "S 70%"}, {"frequency_cm-1": 153, "symmetry": "A", "relative_intensity": 5, "raman_active": true, "kinetic_energy": "S 44%, Se 26%, In 23%"}, {"frequency_cm-1": 172, "symmetry": "A", "relative_intensity": 11, "raman_active": true, "kinetic_energy": "S 46%, In 32%, P 18%"}, {"frequency_cm-1": 212, "symmetry": "A", "relative_intensity": 5, "raman_active": true, "kinetic_energy": "Se 60%, S 27%", "motion": "stretches In–Se"}, {"frequency_cm-1": 228, "symmetry": "A", "relative_intensity": 2, "raman_active": true, "kinetic_energy": "S 58%, P 20%, Se 17%", "motion": "bends PSeS₃ groups"}, {"frequency_cm-1": 284, "symmetry": "A", "relative_intensity": 18, "raman_active": true, "kinetic_energy": "S 83%", "motion": "bends PSeS₃ groups"}, {"frequency_cm-1": 308, "symmetry": "A", "relative_intensity": 30, "raman_active": true, "kinetic_energy": "S 78%", "motion": "bends PSeS₃ groups"}, {"frequency_cm-1": 320, "symmetry": "A", "relative_intensity": 35, "raman_active": true, "kinetic_energy": "S 87%", "motion": "bends PSeS₃ groups"}, {"frequency_cm-1": 361, "symmetry": "A", "relative_intensity": 15, "raman_active": true, "kinetic_energy": "S 66%, P 21%", "motion": "stretches P–Se"}, {"frequency_cm-1": 475, "symmetry": "A", "relative_intensity": 87, "raman_active": true, "kinetic_energy": "P 57%, S 40%", "motion": "stretches P–S"}, {"frequency_cm-1": 528, "symmetry": "A", "relative_intensity": 100, "raman_active": true, "kinetic_energy": "P 60%, S 39%", "motion": "stretches P–S antisymmetrically"}, {"frequency_cm-1": 545, "symmetry": "A", "relative_intensity": 98, "raman_active": true, "kinetic_energy": "P 61%, S 39%", "motion": "stretches P–S antisymmetrically"}]}, "ground_state": {"method": "r²SCAN+rVV10", "program": "dft", "energy_above_hull_meV_per_atom": 26, "magnetic_order": "none"}, "notes_on_the_results": {"notes": ["The second strongest line, at 545 cm⁻¹, is 98% as strong as the strongest, so a small error could make them change places.", "The Born charges, as means over directions and each element's atoms, are 3.01 for In, 2.83 for P, −1.16 for Se and −1.56 for S. A line's dipole needn't follow from the mean Born charges, since their principal values run from −1.90 to −0.74 for Se and from −2.55 to −0.94 for S."]}, "run_times": {"this_property": ["r²SCAN+rVV10 finite-difference Γ-point phonons with their ground state (6 atoms, 5×5×5 k-mesh): 2.1 min on 16 vCPUs (Intel Xeon).", "r²SCAN DFPT permittivity and Born charges with their ground state (6 atoms, 5×5×5 k-mesh, further k-points of its own for the field's response): 13 s on 16 vCPUs (AMD EPYC).", "Together these used 37 vCPU-minutes."]}}